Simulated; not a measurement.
{"formula": "Ba5Si8O21", "space_group": "C2/c", "property": "a calculation that gave no result", "of": {"calculation": "a search for hops in a learned potential", "settings": {"ion": "Ba", "by": "interstitial"}}, "method": {"name": "a search for hops in a learned potential, for the crystal as relaxed in r²SCAN", "program": "UPET 0.3.1, and the DFT code"}, "notes": ["The remaining notes are on the crystal's structure and ground state.", "The gap in r²SCAN is typically 20 to 30% too narrow, by our tests."], "structure": {"cell": {"a": 32.902, "b": 4.706, "c": 13.919, "beta": 98.02}, "sites": [["Ba", "4a", 0, 0, 0], ["Ba", "8f", 0.1119, 0.4835, 0.4445], ["Ba", "8f", 0.2181, 0.02, 0.8836], ["Si", "8f", 0.0494, 0.0774, 0.777], ["Si", "8f", 0.0714, 0.4271, 0.1608], ["Si", "8f", 0.1651, 0.4393, 0.209], ["Si", "8f", 0.193, 0.0592, 0.6012], ["O", "4e", 0, 0.9452, 0.25], ["O", "8f", 0.0435, 0.5032, 0.0624], ["O", "8f", 0.0627, 0.4083, 0.7598], ["O", "8f", 0.0649, 0.0086, 0.3859], ["O", "8f", 0.0676, 0.0921, 0.1896], ["O", "8f", 0.1194, 0.4802, 0.1466], ["O", "8f", 0.1599, -0.0234, 0.0062], ["O", "8f", 0.1677, 0.5139, 0.3204], ["O", "8f", 0.18, 0.1109, 0.1971], ["O", "8f", 0.1957, 0.3882, 0.6458], ["O", "8f", 0.2388, -0.0089, 0.581]], "relaxed_in": "r²SCAN", "starting_structure": "a measured one from the Crystallography Open Database"}, "ground_state": {"method": "r²SCAN", "program": "dft", "energy_above_hull_meV_per_atom": 4, "magnetic_order": "none"}, "notes_on_the_results": {"notes": ["No barrier is given for interstitial Ba, since the search in the learned potential failed to reach the saddle of a hop that may decide the barrier, and a second search, in PET-OMat, gave no sound path either. So DFT had no sound path to calculate. The search ran in the learned potential PET-MAD, in a supercell of 136 atoms that repeats every 9.4 Å, with the crystal's lattice held. The interstitial and its saddles were then relaxed again in a cell of 272 atoms (16.8 Å), whose energies are given. The potential has no notion of charge. In PET-MAD the perfect supercell is slightly unstable: relaxed from small random shifts, its atoms end up to 0.37 Å from their sites, and its energy falls by 0.7 meV per atom, or 0.10 eV in all. The hops are those of the distorted supercell, with one of each kind standing for the rest. The interstitial can rest in several forms. Form A is at (0.48, 0.03, 0.62), with 7 O at 2.50 to 2.87 Å and 4 Si at 3.02 to 3.49 Å. Form B, which is 0.10 eV lower, is at (0.59, 0.48, 0.05), with 6 O at 2.48 to 2.89 Å, 2 more O at 2.96 Å, 3 Si at 3.02 to 3.31 Å and 3 Ba at 3.33 to 3.52 Å. Form C, which is 0.18 eV higher, is at (0.13, 0.03, 0.82), with 5 O at 2.52 to 2.80 Å, 1 more O at 2.97 Å and 3 Si at 3.01 to 3.22 Å. Form D, which is 0.68 eV higher, is at (0.31, 0.06, 0.02), with 6 O at 2.40 to 2.78 Å, 3 Si at 2.99 to 3.42 Å and 4 Ba at 3.20 to 3.54 Å. Energies are counted from the interstitial's lowest form. The interstitial's lowest hops are one from form B to form C, in which 2 atoms move together, by 3.15 and 3.05 Å, with its saddle at 0.39 eV (1.44 in the smaller cell); one from form A to form A, in which 2 atoms move together, by 2.87 and 2.87 Å, at 0.67 eV (1.02 in the smaller cell); one from form B to form C, in which 2 atoms move together, by 3.03 and 2.73 Å, at 1.05 eV (1.35 in the smaller cell); one from form C to form D, in which 2 atoms move together, by 3.15 and 2.66 Å, at 1.08 eV (1.43 in the smaller cell); one from form B to form D, of 4.11 Å, at 1.14 eV (1.73 in the smaller cell). Of 58 candidate hops, 22 were followed to a saddle, and 2 of those proved to be several hops in a row. The search dropped 3 of the 58 beforehand, for lying over about 5 eV halfway or for sliding to another resting place. As the potential relaxes them, without DFT, the hops that it followed to a saddle cross the crystal along b at 1.05 eV, which fails a check and may be far off. That figure doesn't count as a value. Halfway along, and roughly relaxed by the potential in the smaller cell, one hop whose saddle wasn't reached lies at 0.24 eV. The search broke down there, so that is no result. Its band had its highest image at 3.34 eV when given up, which is no result either. The search was then repeated with PET-OMat as the potential. As the potential relaxes them, without DFT, the hops that it followed to a saddle cross the crystal along b at 1.13 eV, which fails a check and may be far off. That figure doesn't count as a value. Halfway along, and roughly relaxed by the potential in the smaller cell, one hop whose saddle wasn't reached lies at 0.21 eV. The search broke down there, so that is no result. Its band had its highest image at 4.15 eV when given up, which is no result either. Every barrier, place, length and energy here, but the perfect crystal's, comes from structures that the learned potential relaxed and DFT didn't. Fixed settings of the search for hops, unless a run says otherwise: BFGS relaxes the defect's forms to 0.015 eV/Å or for 150 steps, whichever comes first. Each hop is first relaxed halfway along, in up to 5 of the roomiest ways past the atoms in between. Only hops that may bear on a barrier, and a few more, get a band, by one of those ways. Another way gets one only if its middle lies below that band's top, so a lower way can be missed. A band starts with 5 to 9 images between its ends, and has springs of 1 eV/Å² and the improved tangent. FIRE moves it to 0.3 eV/Å or for 25 steps, and then, with its top image climbing and looser limits for the others, to 0.04 eV/Å or for 80 steps. A band that passes a resting place is split there. A top image that hasn't settled is then moved on its own, by BFGS. A hop is given up if its ends relax to other places, if over 0.12 eV/Å is left on its top image, or if an atom jumps over 2.2 Å between images. In a larger cell BFGS relaxes each form and saddle to 0.01 eV/Å or for 110 steps, with a saddle kept from moving along its unstable mode, or along its band if none is found. It counts as lost there if its fastest atom's distance to one of its 4 nearest neighbours changes by over 0.3 Å. Any band still running 120 minutes into the search is stopped, and so is any relaxation at 180 minutes. Fixed settings of the denser bands in PET-MAD: up to 12 hops that still have no saddle, and may decide the easiest path or the barrier that was asked for, get such bands from two starts, and keep the lower. Those have 7 to 35 images between their ends, whatever number the run has set, and springs of 5 eV/Å². FIRE moves them whole for up to 250 steps, and only then do their top images climb, by BFGS. They are given up 220 minutes into the search, and in this potential the search's other two limits on time are 180 minutes longer than usual. Within one search, any second potential only recalculates the energies, with no atom moved, and its figures aren't given here."]}, "run_times": {"this_calculation": ["The learned potential PET-MAD, relaxations and nudged elastic bands for an interstitial's hops, then single points of the smaller cell in PET-OMat (137 atoms, at least 22 paths, minima and saddles relaxed again with 273 atoms): 5.2 h on 16 vCPUs (AMD EPYC).", "The learned potential PET-OMat, relaxations and nudged elastic bands for an interstitial's hops, then single points of the smaller cell in PET-MAD (137 atoms, at least 38 paths, minima and saddles relaxed again with 273 atoms): 5.2 h on 16 vCPUs (AMD EPYC).", "Together these used 166 vCPU-hours."]}}